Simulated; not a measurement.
{"formula": "Hf2AgZn", "space_group": "P4mm", "property": "relaxed structure and formation energy", "method": {"name": "r²SCAN", "program": "dft", "known_error": "On alloys and other crystals with few anions or none in our tests, it missed measured formation enthalpies by 0.05 eV per atom and volumes by 1.5% on average. Its competing phases and elements may have used any of our builds. Put on one zero, their energies agreed within 0.13 meV per atom in nine of ten, but about one magnetic run in fifty ended in another state."}, "notes": ["The values with spin–orbit coupling rest on a further run, with no atom moved. All the others leave it out.", "The hull is built from a list of measured and predicted phases of these elements, in the same method. Most of those were relaxed by a learned potential and then loosely by DFT, which in a few left the potential's cell as it was.", "In our tests the cohesive energies of 22 transition metals missed by 0.4 eV per atom on average, and a compound carries its elements' errors in proportion.", "The states at the Fermi level are averaged over about 0.1 eV.", "A label such as Hf1 counts that element's sites, in the structure's order.", "The formation energy is relative to hcp Hf, fcc Ag and hcp Zn.", "Our list of phases has no other structure of this formula, so none was compared."], "caution": "Some of these results are doubtful; see the notes after them.", "values": {"formation_energy_eV_per_atom": -0.135, "energy_above_hull_meV_per_atom": 43, "cohesive_energy_eV_per_atom": 4.4, "band_gap_eV": 0.0, "states_at_fermi_level_per_eV_per_atom": 0.3, "unenhanced_sommerfeld_coefficient_mJ_per_K2_per_mol_of_atoms": 0.72, "density_g_per_cm3": 11.68, "volume_Å3_per_atom": 18.84, "magnetic_order": "none", "formation_energy_with_spin_orbit_eV_per_atom": -0.135, "band_gap_with_spin_orbit_eV": 0.0, "states_at_fermi_level_with_spin_orbit_per_eV_per_atom": 0.31, "dimensions_of_bonding": 3, "is_polar": true, "nearest_neighbours_Å": {"Ag–Zn": 2.69, "Hf–Zn": 2.95, "Hf–Ag": 3.03}, "neighbours": {"Hf1": "4 Zn at 2.95 Å, 8 Hf (4 at 3.06 and 4 at 3.14 Å) and 1 Ag at 3.46 Å", "Hf2": "4 Ag at 3.03 Å and 8 Hf (4 at 3.06 and 4 at 3.14 Å)", "Ag": "4 Zn at 2.69 Å, 5 Hf (4 at 3.03 and 1 at 3.46 Å) and 4 Ag at 3.14 Å", "Zn": "4 Ag at 2.69 Å, 4 Hf at 2.95 Å and 4 Zn at 3.14 Å"}, "lowest_mixture_of_other_formulas": [{"formula": "HfAg", "space_group": "P4/nmm", "share_of_atoms": 0.5, "formation_energy_eV_per_atom": -0.11, "structure_is_from": "the Materials Project"}, {"formula": "Hf6Zn7", "space_group": "R-3m", "share_of_atoms": 0.406, "formation_energy_eV_per_atom": -0.256, "structure_is_from": "OQMD"}, {"formula": "Hf2Zn", "space_group": "I4/mmm", "share_of_atoms": 0.094, "formation_energy_eV_per_atom": -0.202, "structure_is_from": "the Materials Project"}], "energy_above_that_mixture_meV_per_atom": 43}, "structure": {"cell": {"a": 3.144, "c": 7.624}, "sites": [["Hf", "1a", 0, 0, 0], ["Hf", "1b", 0.5, 0.5, 0.276], ["Ag", "1a", 0, 0, 0.5463], ["Zn", "1b", 0.5, 0.5, 0.7452]], "relaxed_in": "r²SCAN", "before_relaxation": {"source": "a guess, made by putting other elements into a known structure and scaling its cell", "space_group": "P4mm", "cell": {"a": 3.106, "c": 7.981}, "sites": [["Hf", "1a", 0, 0, 0], ["Hf", "1b", 0.5, 0.5, 0.2515], ["Ag", "1a", 0, 0, 0.4931], ["Zn", "1b", 0.5, 0.5, 0.7254]]}}, "notes_on_the_results": {"notes": ["DFT reaches this structure both by itself and after a learned potential has taken the relaxation's first steps. No distortion of lower symmetry was looked for, except any that an order of spins or orbitals brings, so the crystal may be unstable against one.", "The crystal's relaxation moved far from the starting structure.", "No lower state came from starting with parallel spins."]}, "run_times": {"relaxation_and_ground_state": ["The learned potential PET-MAD, first guess at the structure, which DFT may not use (4 atoms): 10 s on 4 vCPUs (AMD EPYC).", "r²SCAN single point, 5 runs (4 atoms): from 6 s (384 k-points, light settings) to 10 s (128 k-points, spin-polarised) on 4 vCPUs (AMD EPYC), summing to 44 s.", "r²SCAN relaxation, 2 runs (4 atoms): 10 s (196 k-points, 5 steps) and 14 s (486 k-points, 4 steps) on 4 vCPUs (AMD EPYC).", "r²SCAN relaxation (4 atoms, 2,700 k-points, 5 steps): 13 s on 16 vCPUs (AMD EPYC).", "r²SCAN single point with band energies (4 atoms, 588 k-points, bands at 270 k-points): 14 s on 4 vCPUs (AMD EPYC).", "r²SCAN single point with density of states (4 atoms, 2,000 k-points): 17 s on 4 vCPUs (AMD EPYC).", "r²SCAN+SOC single point with density of states (4 atoms, 2,000 k-points): 25 s on 16 vCPUs (AMD EPYC).", "Together these used 17 vCPU-minutes."]}}